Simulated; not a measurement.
{"formula": "La2Ni2Sn3", "space_group": "Cmcm", "property": "optical response and colour of a metal", "method": {"name": "r²SCAN", "program": "dft", "known_error": "In our tests on 21 metals, its reflectance near 633 nm missed the measured one by 4 percentage points in the median, but by 19 to 28 in copper, TiN and AuAl₂, and in an earlier test by 38 in VN."}, "notes": ["The spectrum is that of independent particles, without local fields or spin–orbit coupling. The free electrons' damping isn't calculated, but taken as 0.1 eV. The transitions between bands are smeared by 0.1 eV, and their lifetimes, which would smooth peaks and dips, are left out.", "A reflectance is a flat surface's at normal incidence, and the colour is that of its mirror reflection in daylight. They and ε are means over polarisations. The film is free-standing and has that mean ε, and the sunlight is AM1.5G. The sphere is far smaller than the wavelength, and a value for a range is a mean over photon energy.", "r²SCAN misplaces the f levels of La, so the transitions from or to them are unreliable.", "The lowest plasmon is taken as the first energy at which ε₁ rises through zero with an ε₂ under 2, or under 5 if that zero is sharp. The strongest peak of energy loss can lie far higher. Over 8 eV ε₁ often grazes zero, so the plasmon can be many eV wide, and another zero could have counted. Its energy hasn't been tested against measurement."], "structure": {"cell": {"a": 4.613, "b": 19.651, "c": 7.24}, "sites": [["La", "4c", 0, 0.0447, 0.25], ["La", "4c", 0, 0.8341, 0.25], ["Ni", "8f", 0, 0.2958, 0.5567], ["Sn", "4c", 0, 0.2179, 0.25], ["Sn", "8f", 0, 0.4271, 0.0513]], "relaxed_in": "r²SCAN", "starting_structure": "a calculated one from the Alexandria database"}, "values": {"unscreened_plasma_energy_of_free_electrons_eV": 2.11, "least_unscreened_plasma_energy_over_polarisations_eV": 1.75, "polarisation_of_plasmon_and_onset": "along a", "lowest_plasmon_eV": 13.53, "interband_onset_eV": null, "reflectance_percent": {"450 nm": 47, "550 nm": 47, "633 nm": 49, "650 nm": 50}, "permittivity_at_633_nm": {"ε1": 2.8, "ε2": 18}, "interband_ε2": {"0.5 eV": 37, "0.75 eV": 35, "1 eV": 27, "1.25 eV": 25, "1.5 eV": 24, "2 eV": 17, "3 eV": 14, "5 eV": 8.7}, "colour_CIELAB": {"L*": 74, "a*": 0, "b*": 0, "C*": 0}, "sunlight_absorbed_by_an_opaque_piece_percent": 48, "daylight_through_a_10_nm_film_percent": 27, "width_of_hyperbolic_range_eV": 0.0, "absorption_of_a_small_sphere_in_water_um2_per_um3": {"400 to 700 nm": 14, "700 to 1350 nm": 5.2}, "mean_interband_ε2_from_800_to_2500_nm": 29}, "ground_state": {"method": "r²SCAN", "program": "dft", "energy_above_hull_meV_per_atom": 92, "magnetic_order": "none"}, "notes_on_the_results": {"notes": ["The free electrons' plasma energy is 2.11 eV (2.3 along a, 1.8 along b and 2.2 along c). The plasmon is given for light polarised along a, where the crystal conducts best. That polarisation's ε₁ first rises through zero at 0.45 eV, but with an ε₂ of 54 that is too damped to count as a plasmon. The lowest zero that is sharp, or has little loss, is the plasmon at 13.53 eV.", "For light polarised along a, the ε₂ of the transitions between bands is already over 1 at 0.3 eV, the lowest energy that is looked at, so no onset is given. A clear window, in which it stays under 1 just above the plasmon, is looked for only where the plasmon lies under 5 eV.", "At 633 nm, by axis, ε is 1.3 + 13i along a, 2.4 + 25i along b and 4.7 + 16i along c. Depending on the polarisation, it reflects 45% along a, 56% along b and 46% along c, a contrast of 11 points.", "The absorption of a small sphere of it in water has no strong, clear peak between 0.5 and 5 eV, but rises to 61 μm² per μm³ by 5 eV. The sphere's plasmon needs ε₁ near −3.5 and a small ε₂.", "From 2.20 eV to 2.88 eV, ε₁ is negative for one polarisation and positive for another, and that is the widest of several such stretches. But to count as hyperbolic it has to be larger in size than ε₂ in both, and no such range is 0.05 eV wide. Within that stretch it comes nearest at 2.68 eV, where ε is 4.0 + 13i along a, −2.1 + 15i along b and 3.1 + 17i along c."]}, "run_times": {"this_property": ["r²SCAN single point with independent-particle optics (14 atoms, 200 k-points, 100-point k-mesh for the optics, 261 bands, k·p interpolation between the k-points): 5.2 min on 4 vCPUs (Intel Xeon)."]}}